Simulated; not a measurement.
{"property": "core-level binding energies and their shifts (XPS)", "surface": "zinc-blende ZnS(110), with one H₂S for each top Zn, a third of them split into SH and H", "species": "What this step leaves on the surface.", "step": "First ligand exchange, on zinc-blende ZnS(110), with one H₂S for each top Zn, a third of them split into SH and H: Hf(NMe₂)₄ binds at S–H and loses NMe₂ as HNMe₂", "equation": "S–H* + Hf(NMe₂)₄ → S–Hf(NMe₂)₃* + HNMe₂", "notation": "A star marks what is bound to the surface. NMe₂ is dimethylamido.", "molecules": ["Hf(NMe₂)₄, tetrakis(dimethylamido)hafnium (TDMAH)", "HNMe₂, dimethylamine"], "structure_from": "r²SCAN+rVV10 in our DFT code relaxed it, after a search with a learned potential. In that functional the step's energy is -1.43 eV, where a negative one is downhill. That doesn't show that the step occurs, and the product may have lower forms.", "series": ["Core levels after a step on several surfaces: Hf(NMe₂)₄ binds at X–H and loses NMe₂ as HNMe₂, changing the surface", "Core levels after a step on zinc-blende ZnS(110), with one H₂S for each top Zn, a third of them split into SH and H: M(NMe₂)₄ binds at S–H and loses NMe₂ as HNMe₂, changing the central atom M", "Core levels after a step on zinc-blende ZnS(110), with one H₂S for each top Zn, a third of them split into SH and H: HfL₄ binds at S–H and loses L as HL, changing the ligand L"], "slab": "The slab was cut from the bulk crystal, with 5 atomic layers and a bare, relaxed back. The lowest 2 are held. The top's arrangement is the lowest in DFT of several that annealing with the learned potential PET-MAD-S proposed. Here its cell has 30 Zn, 36 S, 29 H, Hf, 6 C and 3 N in all, on 1.22 nm², which makes 0.82 of the added species per nm². Its whole H₂S molecules would probably leave at the temperatures of deposition. The clean face is metastable, as a rearranged form of a slab of 78 atoms lies about 0.1 eV lower in r²SCAN+rVV10.", "definition": "A binding energy is the energy that takes one electron out of that atom's core shell, with the other electrons relaxed and the nuclei held, as in the main line of an X-ray photoelectron spectrum (XPS). It counts from the clean face's vacuum level, with the substrate's own lines held where they are on the clean face, as spectra are aligned in practice. A measured spectrum counts from the sample's Fermi level, and so lies several eV lower, so it's the distances between the lines here, the substrate's included, that compare with one. A shift is this line less the other, so that a positive one is a higher binding energy. Its initial-state part is the change in the depth of the shell's Kohn–Sham level without a hole, and its final-state part is the rest, which is negative where the hole is better screened. Satellites, multiplets and vibrations are left out.", "method": "Plane-wave PAW DFT in VASP 6.6.1, in r²SCAN, HSE06 and PBEsol, all on that one structure, with a cutoff of 450 eV, real-space projectors, Gaussian smearing of 0.05 eV, a shifted 2×2 mesh, and the Coulomb kernel cut off across the vacuum. The PAW files are Zn, S_GW, H, Hf_sv_GW, C and N_GW. Each energy is the difference of two self-consistent total energies, with and without the hole (ΔSCF). The hole is spherical and has no spin, and the rest of the core is frozen. The runs have no spin. The electron leaves the slab. Our own classical correction turns the thin slab, with a hole in every cell, into a thick solid with one hole. It treats the hole as a charge in a layered dielectric (after Komsa and Pasquarello, Phys. Rev. Lett. 110, 095505, 2013), whose permittivity is the slab's own answer to a field in r²SCAN. With a hole the bands' fillings are held, with few or no empty bands, so VASP's warnings of too few bands and of their order are expected. The energy is minimised until a step gains under 3 meV, or for at most 16 steps (twice, if those still gain over 30), in PBEsol from the ground state's orbitals, and then in each other functional from the last one's. That aims at the state which grows out of the ground state, though where the hole pulls an empty level down, electrons can drift into it. HSE06 took one point of that mesh, plus r²SCAN's change from there to the whole mesh. Charges are Bader's, from critic2, and count the hole's own. They're only a rough guide to a shift, since a hole makes its atom's basin swell, and the border between two atoms of one element moves easily. So a species' gain of Bader electrons overstates what the hole draws from the slab, most of all where its atom is bonded to the surface. A bond here is a distance within about 0.4 Å of the sum of two covalent radii.", "scale": "The calculation gives only differences, so each functional is made to match one measured line of each element, which no shift depends on: Hf 4f7/2 at 14.2 eV from the Fermi level in hafnium (as given by the X-Ray Data Booklet), with HSE06 made to match r²SCAN on HfCl4 gas instead; N 1s at 405.52 eV in NH3 gas (as given by Jana and Herbert, 2023); C 1s at 290.84 eV in CH4 gas (as given by Wang and Chong, 2025); S 2p3/2 at 170.2 eV in H2S gas (as given by Jolly, 1980); Zn 2p3/2 at 1021.8 eV from the Fermi level in zinc (as given by the X-Ray Data Booklet), with HSE06 made to match r²SCAN on ZnMe2 gas instead. ", "known_errors": "Our lab check was on bare and ended faces of Si, Ge, diamond and SiC, small organic molecules on Si and Ge, and bare III–V faces. r²SCAN missed 31 measured shifts between two lines of one element in one sample by 0.12 eV on average, or 25% of their mean size (HSE06 by 0.12 eV and PBEsol by 0.14 eV), and by 0.6 at most, and had the right sign in 24 of the 25 of 0.2 eV or more. It missed 6 distances between lines of unlike elements by 0.17 eV on average, or 0.06% (HSE06 by 0.16 eV and PBEsol by 0.24 eV), and by 0.3 at most. In a change of those from one species or surface to another it missed by 0.23 eV, or 25% of the changes' mean size. That met our own marks. It had no case like this one, with such a species on this sort of substrate, so these values' errors may be larger. A transition metal's own line in a compound is less sure: r²SCAN missed 6 measured shifts of Ti, Cr, Fe and Co between gases by 0.45 eV on average, or 18% (HSE06 by 0.30 eV). The scale of Hf and Zn is set in a metallic crystal, and carries over to other materials less well. On such scales r²SCAN's binding energies of gases were off from measurements by -0.1 to +0.1 eV for Sn, -1.2 to -0.3 eV for Ti, -1.1 to -0.3 eV for Cr, +0.3 to +0.4 eV for Fe and +0.2 to +0.9 eV for Co (at most 0.3%), and no other element was tested. A distance between such a line and another element's has that error too, and shifts between like compounds should be surer. On the molecules by which we chose the PAW files, r²SCAN's shifts differed on average from those of all-electron PySCF, whose whole core relaxes, by 0.04 eV for Hf (2%; 3 molecules; 0.25 eV in the final-state part alone), 0.04 eV for N (1%; 8 molecules; 0.02 eV in the final-state part alone), 0.05 eV for C (1%; 10 molecules; 0.03 eV in the final-state part alone), 0.29 eV for S (6%; 6 molecules; 0.05 eV in the final-state part alone) and 0.14 eV for Zn (6%; 3 molecules; 0.29 eV in the final-state part alone). In tests on a few insulators and semiconductors, a line moved by 0.03 eV on average and 0.16 at most with the holes twice as far apart, at the same coverage (21 holes, in PBEsol); by 0.03 eV on average and 0.10 at most with a thicker slab (9 holes, in PBEsol); by 0.01 eV on average and 0.08 at most with a finer k-mesh (15 holes, in PBEsol); by 0.03 eV on average and 0.13 at most with a cutoff of 600 eV and exact projectors (9 holes, in r²SCAN). Between our thin slabs of one compound, the distance of the substrate's own lines from each other varies by up to about 0.4 eV (0.7 in SrTiO₃). No shift of a surface species from a free molecule was checked against measurements, and such a one also has the error of the face's vacuum level. The lines are for this coverage, and include the field of the species in the other cells. In three PBEsol tests outside metals, a quarter of the coverage moved a line by 0.14 to 0.37 eV, or 14 to 27% of the species' change to the vacuum level. A line also depends on its structure: bonds 0.02 Å shorter moved one molecule's Hf 4f by 0.22 eV.", "substrate": {"about": "Its own lines are of a hole on one atom near the clean slab's middle, which is only 6 Å under its outermost atoms, moved by their initial-state shifts to the mean of that element's atoms there.", "binding_energy_eV": {"Zn 2p3/2": {"r²SCAN": 1026.57, "HSE06": 1026.63, "PBEsol": 1026.46}, "S 2p3/2": {"r²SCAN": 166.37, "HSE06": 166.36, "PBEsol": 166.47}}, "electronic_permittivity_in_the_slab's_middle_in_r²SCAN": 5.5, "change_of_the_vacuum_level_from_the_clean_face's_in_r²SCAN_eV": -0.2}, "lines": [{"line": "Hf 4f7/2", "atom": "Hf1", "which_is": "Hf in C6H18HfN3, bonded to 3 N, and to 2 S of the surface", "atoms_like_it_with_itself": 1, "bond_lengths_ang": {"N": [2.0, 2.04, 2.04], "surface S": [2.68, 2.72]}, "height_over_the_clean_face's_outermost_heavy_atom_ang": 1.9, "binding_energy_eV": {"r²SCAN": 20.04, "HSE06": 20.02, "PBEsol": 19.72}, "shifts": [{"from": "free Hf(NMe2)4's Hf bonded to 4 N", "eV": {"r²SCAN": -0.15, "HSE06": -0.17, "PBEsol": -0.2}, "initial-state_part_in_r²SCAN_eV": 0.92, "final-state_part_in_r²SCAN_eV": -1.07}], "in_r²SCAN": {"bader_charge_without_and_with_the_hole_e": [2.28, 2.23], "species'_gain_of_bader_electrons_with_the_hole": 0.29, "correction_for_the_hole's_images_already_included_eV": 3.17}}, {"line": "N 1s", "atom": "N2", "which_is": "N in C6H18HfN3, bonded to 2 C and Hf", "atoms_like_it_with_itself": 3, "bond_lengths_ang": {"C": [1.45, 1.46], "Hf": [2.04]}, "height_over_the_clean_face's_outermost_heavy_atom_ang": 2.6, "binding_energy_eV": {"r²SCAN": 402.29, "HSE06": 402.3, "PBEsol": 402.45}, "shifts": [{"from": "free Hf(NMe2)4's N bonded to 2 C and Hf", "eV": {"r²SCAN": -0.67, "HSE06": -0.7, "PBEsol": -0.68}, "initial-state_part_in_r²SCAN_eV": 0.37, "final-state_part_in_r²SCAN_eV": -1.04}], "in_r²SCAN": {"bader_charge_without_and_with_the_hole_e": [-1.28, -1.2], "species'_gain_of_bader_electrons_with_the_hole": 0.15, "range_of_the_like_atoms'_initial-state_shifts_from_this_one_eV": [-0.07, 0.22], "correction_for_the_hole's_images_already_included_eV": 3.21}}, {"line": "C 1s", "atom": "C3", "which_is": "C in C6H18HfN3, bonded to 3 H and N", "atoms_like_it_with_itself": 6, "bond_lengths_ang": {"H": [1.09, 1.1, 1.1], "N": [1.44]}, "height_over_the_clean_face's_outermost_heavy_atom_ang": 3.6, "binding_energy_eV": {"r²SCAN": 290.23, "HSE06": 290.23, "PBEsol": 290.21}, "shifts": [{"from": "free Hf(NMe2)4's C bonded to 3 H and N (the mean of 8 such atoms, at 290.92 eV in r²SCAN, which lie from 290.85 to 290.98)", "eV": {"r²SCAN": -0.69, "HSE06": -0.71, "PBEsol": -0.69}, "initial-state_part_in_r²SCAN_eV": 0.19, "final-state_part_in_r²SCAN_eV": -0.88}], "in_r²SCAN": {"bader_charge_without_and_with_the_hole_e": [0.41, -0.74], "species'_gain_of_bader_electrons_with_the_hole": 0.12, "range_of_the_like_atoms'_initial-state_shifts_from_this_one_eV": [-0.1, 0.17], "correction_for_the_hole's_images_already_included_eV": 3.34}}, {"line": "S 2p3/2", "atom": "S4", "which_is": "surface S bonded to H and Zn, and to Hf of the species", "atoms_like_it_with_itself": 1, "bond_lengths_ang": {"H": [1.36], "Zn": [2.31], "species Hf": [2.72]}, "hydrogen_bonds": ["accepted from S, 2.68 Å from the H", "donated to S, 2.33 Å from the H"], "height_over_the_clean_face's_outermost_heavy_atom_ang": 0.0, "binding_energy_eV": {"r²SCAN": 166.64, "HSE06": 166.67, "PBEsol": 166.66}, "shifts": [{"from": "the substrate's own line", "eV": {"r²SCAN": 0.27, "HSE06": 0.31, "PBEsol": 0.19}, "initial-state_part_in_r²SCAN_eV": -0.26, "final-state_part_in_r²SCAN_eV": 0.53}], "in_r²SCAN": {"bader_charge_without_and_with_the_hole_e": [-0.63, -0.43], "correction_for_the_hole's_images_already_included_eV": 2.84}}, {"line": "S 2p3/2", "atom": "S5", "which_is": "surface S bonded to H and Zn, and to Hf of the species", "atoms_like_it_with_itself": 1, "bond_lengths_ang": {"H": [1.34], "Zn": [2.32], "species Hf": [2.68]}, "height_over_the_clean_face's_outermost_heavy_atom_ang": -0.1, "binding_energy_eV": {"r²SCAN": 167.19, "HSE06": 167.21, "PBEsol": 167.19}, "shifts": [{"from": "the substrate's own line", "eV": {"r²SCAN": 0.82, "HSE06": 0.85, "PBEsol": 0.72}, "initial-state_part_in_r²SCAN_eV": 0.11, "final-state_part_in_r²SCAN_eV": 0.71}], "in_r²SCAN": {"bader_charge_without_and_with_the_hole_e": [-0.49, -0.36], "correction_for_the_hole's_images_already_included_eV": 2.88}}], "agreement_of_the_functionals": {"shifts_whose_sign_they_agree_on": 5, "shifts_whose_sign_they_disagree_on": 0, "their_mean_span": "0.07 eV, or 13% of the shifts' mean size"}, "clean_face's_top_atoms'_binding_energies_in_r²SCAN_eV": ["S bonded to 2 H and Zn, 0.1 Å deep: 168.48", "S bonded to H and Zn, 0.0 Å deep: 166.49", "S bonded to H and 3 Zn, 2.2 Å deep: 167.68", "S bonded to 3 Zn, 1.9 Å deep: 166.10", "S bonded to 4 Zn, 3.8 Å deep: 166.49"], "structure": {"about": "In Å, with z along the outward normal. The atoms with lines are numbered, and the rest of the species and the slab's nearest atoms follow.", "cell_ang": [[11.391, 0.0, 0.0], [0.0, 10.739, 0.0], [0.0, 0.0, 25.0]], "atoms": ["Hf1 0.00 0.00 0.00", "N2 -1.25 -1.43 0.75", "C3 2.63 0.22 1.76", "S4 -1.91 0.38 -1.90", "S5 1.71 0.43 -2.02", "C -2.44 -2.06 0.22", "C -1.02 -1.92 2.11", "H -2.40 -3.15 0.34", "H -3.35 -1.71 0.75", "H -2.57 -1.85 -0.84", "H -1.89 -1.71 2.75", "H -0.14 -1.46 2.55", "H -0.88 -3.01 2.12", "C -1.50 2.01 1.85", "N -0.45 1.73 0.90", "C 0.27 2.93 0.50", "H -2.25 2.70 1.42", "H -1.11 2.47 2.76", "H -2.02 1.09 2.12", "H 1.05 2.71 -0.23", "H -0.41 3.67 0.05", "H 0.75 3.42 1.37", "C 2.25 -1.85 0.63", "N 1.70 -0.56 0.98", "H 1.54 -2.44 0.05", "H 3.17 -1.76 0.03", "H 2.50 -2.44 1.52", "H 2.19 1.18 2.03", "H 2.90 -0.30 2.69", "H 3.56 0.41 1.21", "H 2.78 -0.13 -1.42", "H -1.36 1.47 -2.51", "Zn -2.19 -0.87 -3.82", "Zn 1.84 -0.89 -3.92", "H -2.69 -4.00 -2.40", "H -4.54 0.05 -1.51", "H 3.48 2.43 -2.98", "H 2.18 -3.88 -2.40", "S -2.20 -5.16 -1.88", "H -0.89 -4.77 -1.88", "S 1.53 -4.94 -1.87", "S -3.94 -2.35 -3.75", "H -5.08 1.53 -2.65", "H -0.01 -3.01 -3.02"]}, "run_times": ["the ground state of a slab in VASP, in PBEsol and then r²SCAN, with its answer to a field (105 atoms): 758 s on 16 vCPUs (AMD EPYC).", "the ground state of a slab in VASP, in PBEsol and then r²SCAN and then HSE06 (105 atoms): 2,334 s on 16 vCPUs (AMD EPYC).", "a core hole of a slab in VASP, in PBEsol and then r²SCAN, 5 runs (105 atoms): 420 to 758 s each on 16 vCPUs (AMD EPYC, Intel Xeon).", "a core hole of a slab in VASP, in PBEsol and then r²SCAN and then HSE06, 5 runs (105 atoms): 1,311 to 1,609 s each on 16 vCPUs (AMD EPYC, Intel Xeon)."]}